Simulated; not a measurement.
{"formula": "FeIn2Se4", "space_group": "I-42m", "property": "lattice thermal conductivity", "of": {"temperature_K": 600}, "method": {"name": "the phonons' Boltzmann equation with three-phonon, four-phonon and isotope scattering but none by spins, and wave-like tunnelling between branches, on forces from r²SCAN+rVV10", "program": "The DFT code, phono3py 4.13 and FourPhonon 1.3, with our own scripts for the force constants", "known_error": "In our test of r²SCAN near 300 K on 44 crystals that are bonded in three dimensions, it lay typically 13% above single crystals' measured values and 50% above polycrystals', and one in ten was off by a factor of 2. None of those was a metal or a magnet, or held hydrogen."}, "notes": ["The crystal is taken as perfectly ordered, and any mixing of its elements on one kind of site, as in a solid solution, would usually lower the conductivity, and greatly if their masses differ widely.", "The conductivity is a mean over directions, for the perfect lattice as it is at 0 K, whether or not that survives to this temperature.", "The force constants were fitted to the forces in 72 randomly displaced supercells, with Born charges found by perturbation theory with PBEsol+U, on the crystal as relaxed in that, with a U of 3.5 eV on Fe.", "The strongest bonds set the cubic forces' share, which says little of a loosely held atom.", "The carriers' medians are weighted by the heat that each mode carries, and that of the free path needn't be the product of the other two. These medians follow whichever modes still carry the heat, so more scattering can raise them.", "Branches are counted from the lowest at each wavevector.", "The phonons' mesh has 1,694 wavevectors, and a listed mode's share of the heat is that of all its equivalent wavevectors together. The modes nearest Γ also stand for the longer waves that the mesh misses, so their shares, and those of the lowest frequencies, depend on the mesh. The four-phonon rates are sampled at random, so the lifetime and share of a mode that is scattered mostly that way can be far off.", "Tunnelling between branches is in the conductivity, and is left out of the shares of the heat and of the medians.", "The heat capacity and the diffusivity too are the vibrations' alone.", "Wavevectors q are in the reciprocal axes of the conventional cell.", "The remaining notes are on the crystal's structure and ground state.", "Without a U, the gap in r²SCAN+rVV10 of a compound with moments on an open d shell can be several times too narrow.", "r²SCAN+rVV10 can choose the wrong magnetic order, or give one to a crystal that really has none."], "structure": {"cell": {"a": 5.763, "c": 11.462}, "sites": [["Fe", "2a", 0, 0, 0], ["In", "4d", 0, 0.5, 0.25], ["Se", "8i", 0.242, 0.242, 0.3909]], "relaxed_in": "r²SCAN+rVV10", "starting_structure": "a calculated one from the Alexandria database"}, "values": {"conductivity_W_per_m_K": 2.4, "conductivity_by_axis_W_per_m_K": {"a": 2.4, "b": 2.4, "c": 2.4}, "isotopically_pure_conductivity_W_per_m_K": 2.4, "conductivity_in_100_nm_grains_W_per_m_K": 1.7, "conductivity_by_axis_within_one_100_nm_grain_W_per_m_K": {"a": 1.7, "b": 1.7, "c": 1.6}, "frequency_below_which_heat_is_carried_in_100_nm_grains_cm-1": {"50%": 39, "90%": 70}, "percent_of_heat_by_the_lowest_three_branches_in_100_nm_grains": 80, "lattice_thermal_diffusivity_mm2_per_s": 1.6, "isochoric_heat_capacity_MJ_per_m3_K": 1.5, "heat_carriers": {"median_free_path_nm": 32, "median_speed_km_per_s": 1.8, "median_lifetime_ps": 16, "percent_of_heat_capacity_that_carries_half_the_heat": 1.4}, "frequency_below_which_heat_is_carried_cm-1": {"50%": 34, "90%": 63}, "percent_of_heat_by_frequency_cm-1": {"0 to 10": 5, "10 to 20": 20, "20 to 30": 16, "30 to 40": 22, "40 to 50": 18, "50 to 60": 8, "60 to 70": 4, "70 to 80": 2, "over 80": 5}, "percent_of_heat_by_branch": {"1": 29, "2": 31, "3": 26, "4": 4, "5": 2, "6": 3, "7 to 21": 6}, "modes_that_carry_the_most_heat": [{"branch": 3, "at": "q = (1/11, 0, 0)", "equivalent_wavevectors": 4, "frequency_cm-1": 16, "speed_km_per_s": 3.0, "lifetime_ps": 69, "percent_of_heat": 2.8}, {"branch": 1, "at": "q = (1/11, 0, 0)", "equivalent_wavevectors": 4, "frequency_cm-1": 11, "speed_km_per_s": 2.1, "lifetime_ps": 110, "percent_of_heat": 2.4}, {"branch": 3, "at": "q = (1/11, 0, 1/7)", "equivalent_wavevectors": 8, "frequency_cm-1": 23, "speed_km_per_s": 3.3, "lifetime_ps": 30, "percent_of_heat": 2.3}, {"branch": 1, "at": "q = (1/11, 0, 1/7)", "equivalent_wavevectors": 8, "frequency_cm-1": 10, "speed_km_per_s": 1.6, "lifetime_ps": 120, "percent_of_heat": 2.2}, {"branch": 2, "at": "q = (1/11, 0, 0)", "equivalent_wavevectors": 4, "frequency_cm-1": 12, "speed_km_per_s": 2.2, "lifetime_ps": 92, "percent_of_heat": 2.0}, {"branch": 2, "at": "q = (1/11, 0, 1/7)", "equivalent_wavevectors": 8, "frequency_cm-1": 16, "speed_km_per_s": 2.3, "lifetime_ps": 46, "percent_of_heat": 1.8}, {"branch": 2, "at": "q = (1/11, 1/11, 1/7)", "equivalent_wavevectors": 8, "frequency_cm-1": 15, "speed_km_per_s": 2.0, "lifetime_ps": 61, "percent_of_heat": 1.7}, {"branch": 3, "at": "q = (0, 0, 1/7)", "equivalent_wavevectors": 2, "frequency_cm-1": 13, "speed_km_per_s": 3.0, "lifetime_ps": 100, "percent_of_heat": 1.5}], "heat_capacity_weighted_anharmonic_linewidth_percent_of_frequency": 2.7, "that_linewidth_without_four_phonon_scattering_percent": 1.6, "cubic_forces_at_classical_thermal_displacements_percent_of_harmonic": 29, "four_phonon_percent_of_heat_carrying_phonons_scattering": 23, "tunnelling_percent_of_conductivity": 5}, "ground_state": {"method": "r²SCAN+rVV10", "program": "dft", "energy_above_hull_meV_per_atom": 14, "magnetic_order": "antiferromagnetic"}, "notes_on_the_results": {"notes": ["The forces are those of the antiferromagnetic state that was calculated, at 0 K. Its spins then have less symmetry than the crystal, so the fit averages the force constants over their domains, and misses the harmonic forces by 0.9%. Heat that the spins carry is left out, and so is their scattering of phonons. That scattering would lower the lattice's part, above all where the spins are disordered. In our test at 300 K, MnF₂, MnO and MnTe, and NiO and Fe₂O₃ with a U, came out at 0.7 to 1.4 times their measured conductivities, but Cr₂O₃ at 3.4 times.", "The conductivity would be 33% higher without four-phonon scattering, and 1% lower in the relaxation-time approximation.", "Our own correction for the longest sound waves, which phono3py's mesh samples poorly, gives 9% of the conductivity.", "The grains' walls are taken to scatter every phonon. The conductivity in grains includes 0.11 W/(m K) of tunnelling, which was calculated again with the walls' scattering added to the modes' widths. The values by axis within one grain include tunnelling.", "Tunnelling isn't calculated again for the mean values without four-phonon scattering and with one isotope of each element, but is held at 0.11 W/(m K).", "By the fitted force constants, the lowest optical mode at Γ is 59 cm⁻¹, moving the atoms mostly perpendicular to c, with 59% of its kinetic energy on Se, 28% on In and 14% on Fe; and the lowest mode of the waves that double the cell, at q = (1/2, 1/2, 0), is 35 cm⁻¹, with 48% of its kinetic energy on Se, 37% on In and 15% on Fe. Under 40 cm⁻¹ the fit can be off by tens of cm⁻¹, and can hide a weak instability. A mode can be low because its atoms are heavy, so these shares needn't show which atom is held most loosely.", "A separate calculation of its harmonic spectrum, by frozen waves, found no imaginary mode at its own wavevectors."]}, "run_times": {"this_property": ["Drawing of randomly displaced supercells: 1 s on 4 vCPUs (AMD EPYC).", "r²SCAN+rVV10 single point, 76 runs (spin-polarised): from 60 s (42 atoms, 16 k-points) to 4.5 min (70 atoms, 40 k-points) on 16 vCPUs, summing to 2.7 h.", "PBEsol+U single point, 4 runs (14 atoms, spin-polarised): from 15 s (25 k-points, light settings) to 23 s (30 k-points) on 4 vCPUs (AMD EPYC), summing to 82 s.", "PBEsol+U single point, 2 runs (14 atoms, spin-polarised): 19 s (120 k-points) and 29 s (192 k-points) on 16 vCPUs (AMD EPYC).", "PBEsol+U search for the lowest filling of the orbitals, 2 runs (14 atoms, 15 k-points, spin-polarised, light settings): 28 to 60 s each on 4 vCPUs (AMD EPYC).", "PBEsol+U relaxation (14 atoms, 64 k-points, spin-polarised, 5 steps): 25 s on 16 vCPUs (AMD EPYC).", "PBEsol+U single point with band energies, 3 runs (14 atoms, 120 k-points, spin-polarised): from 29 s (bands at 17 k-points) to 64 s (bands at 140 k-points) on 16 vCPUs (AMD EPYC), summing to 2.3 min.", "PBEsol+U DFPT permittivity and Born charges with their ground state (14 atoms, 64 k-points, 256-point k-mesh for the density and further k-points of its own for the field's response, spin-polarised): 8.0 min on 32 vCPUs (Intel Xeon).", "phono3py and FourPhonon, phonon Boltzmann transport with three-phonon scattering and randomly sampled four-phonon processes, after a fit of force constants to given forces (7 atoms, 1,694 three-phonon q-points): 4.7 min on 16 vCPUs (AMD EPYC).", "Together these used 50 vCPU-hours."]}}